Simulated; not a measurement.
{"formula": "AgHg2TcF6", "space_group": "P2/m", "property": "band gap", "method": {"name": "HSE06, without phonons or spin–orbit coupling", "program": "dft", "known_error": "In our tests HSE06 left no gap in two magnets that are measured to have one of about 1 eV or more."}, "notes": ["The calculation keeps the crystal's symmetry, so it could miss a gap that needs orbitals or charges to order, or atoms to pair.", "Spin–orbit coupling, which is left out, can open a gap in a partly filled 4d or 5d shell.", "The remaining notes are on the crystal's structure and ground state.", "Without a U, r²SCAN can turn an insulating oxide or halide with moments into a metal.", "r²SCAN can give a metal moments that are too large, or that the real one lacks, and can choose the wrong order."], "caution": "The crystal's structure or ground state is in some doubt; see the notes after the results.", "values": {"band_gap_eV": 0.0}, "structure": {"cell": {"a": 5.444, "b": 5.587, "c": 6.06, "beta": 99.79}, "sites": [["Ag", "1a", 0, 0, 0], ["Hg", "2m", 0.2471, 0, 0.4757], ["Tc", "1e", 0.5, 0.5, 0], ["F", "2n", 0.3236, 0.5, 0.2485], ["F", "4o", 0.2756, 0.254, 0.8562]], "relaxed_in": "r²SCAN", "starting_structure": "a calculated one from the Alexandria database"}, "ground_state": {"method": "r²SCAN", "program": "dft", "energy_above_hull_meV_per_atom": 0, "band_gap_eV": 0.0, "band_gap_with_spin_orbit_eV": 0.0, "magnetic_order": "ferromagnetic", "kind_of_order_is_decided_in_this_method": false}, "notes_on_the_results": {"notes": ["Neither spin has a gap at the Fermi level in HSE06.", "The remaining notes are on the crystal's structure and ground state.", "The crystal's relaxation began in space group Cmmm with 10 atoms in the primitive cell, and didn't keep that symmetry.", "The magnetic order is undecided, since the lowest states are too close to rank with confidence."]}, "run_times": {"this_property": ["HSE06 single point with band energies, 2 runs (10 atoms, 90 k-points, bands at 11 k-points, spin-polarised): 1.8 min each on 16 vCPUs (Intel Xeon).", "PBEsol+U single point, 6 runs (10 atoms, 18 k-points, spin-polarised): 8 to 16 s each on 4 vCPUs (Intel Xeon), summing to 78 s.", "PBEsol+U search for the lowest filling of the orbitals (10 atoms, 18 k-points, spin-polarised, light settings): 10 s on 4 vCPUs (Intel Xeon).", "Together these used 64 vCPU-minutes."]}}